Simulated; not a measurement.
{"formula": "La4Bi2O9", "space_group": "P1", "property": "lattice thermal conductivity", "of": {"temperature_K": 300}, "method": {"name": "the phonons' Boltzmann equation with three-phonon, four-phonon and isotope scattering, and wave-like tunnelling between branches, on forces from r²SCAN", "program": "The DFT code, phono3py 4.13 and FourPhonon 1.3, with our own scripts for the force constants", "known_error": "In our test of r²SCAN near 300 K on 7 crystals with such strongly damped phonons, it was typically a factor of 1.4 from the measured value, and mostly too low."}, "notes": ["The crystal is taken as perfectly ordered, and any mixing of its elements on one kind of site, as in a solid solution, would usually lower the conductivity, and greatly if their masses differ widely.", "The conductivity is a mean over directions, for the perfect lattice as it is at 0 K, whether or not that survives to this temperature.", "The force constants were fitted to the forces in 296 randomly displaced supercells, with Born charges found by perturbation theory with r²SCAN.", "The strongest bonds set the cubic forces' share, which says little of a loosely held atom.", "The carriers' medians are weighted by the heat that each mode carries, and that of the free path needn't be the product of the other two. These medians follow whichever modes still carry the heat, so more scattering can raise them.", "Branches are counted from the lowest at each wavevector.", "The phonons' mesh has 567 wavevectors, and a listed mode's share of the heat is that of all its equivalent wavevectors together. The modes nearest Γ also stand for the longer waves that the mesh misses, so their shares, and those of the lowest frequencies, depend on the mesh. The four-phonon rates are sampled at random, so the lifetime and share of a mode that is scattered mostly that way can be far off.", "Tunnelling between branches is in the conductivity, and is left out of the shares of the heat and of the medians.", "An element's sites are numbered in the order in which the structure lists them.", "Wavevectors q are in the reciprocal axes of the conventional cell.", "The vibrations are calculated without spin–orbit coupling, which can shift them with such heavy atoms.", "The remaining notes are on the crystal's structure and ground state.", "With spin–orbit coupling a gap in r²SCAN is usually too narrow, so it needn't be nearer the real one than the gap without."], "caution": "Some of these results are doubtful; see the notes after them.", "structure": {"cell": {"a": 5.815, "b": 5.842, "c": 9.325, "alpha": 108.78, "beta": 93.94, "gamma": 92.45}, "sites": [["La", "1a", 0, 0, 0], ["La", "1a", 0.0092, 0.3597, 0.723], ["La", "1a", 0.0465, 0.6783, 0.3611], ["La", "1a", 0.5638, 0.4941, 0.0176], ["Bi", "1a", 0.4609, 0.8434, 0.7441], ["Bi", "1a", 0.6219, 0.0811, 0.3179], ["O", "1a", 0.1668, 0.598, 0.5796], ["O", "1a", 0.2702, 0.1703, 0.8591], ["O", "1a", 0.2928, 0.7077, 0.9003], ["O", "1a", 0.3832, 0.7468, 0.2599], ["O", "1a", 0.7608, 0.6578, 0.844], ["O", "1a", 0.7666, 0.1747, 0.8648], ["O", "1a", 0.8241, 0.8332, 0.1748], ["O", "1a", 0.837, 0.3302, 0.2028], ["O", "1a", 0.8519, 0.0498, 0.4926]], "relaxed_in": "r²SCAN", "starting_structure": "a calculated one from the Materials Project"}, "values": {"conductivity_W_per_m_K": 1.3, "conductivity_by_axis_W_per_m_K": {"a": 1.3, "b": 1.5, "c": 1.2}, "principal_conductivities_W_per_m_K": [1.1, 1.2, 1.6], "isotopically_pure_conductivity_W_per_m_K": 1.3, "conductivity_in_100_nm_grains_W_per_m_K": 1.1, "conductivity_by_axis_within_one_100_nm_grain_W_per_m_K": {"a": 1.1, "b": 1.2, "c": 0.91}, "frequency_below_which_heat_is_carried_in_100_nm_grains_cm-1": {"50%": 35, "90%": 219}, "percent_of_heat_by_the_lowest_three_branches_in_100_nm_grains": 69, "lattice_thermal_diffusivity_mm2_per_s": 0.74, "isochoric_heat_capacity_MJ_per_m3_K": 1.79, "heat_carriers": {"median_free_path_nm": 23, "median_speed_km_per_s": 1.8, "median_lifetime_ps": 11, "percent_of_heat_capacity_that_carries_half_the_heat": 0.49}, "frequency_below_which_heat_is_carried_cm-1": {"50%": 29, "90%": 147}, "percent_of_heat_by_frequency_cm-1": {"0 to 50": 75, "50 to 100": 11, "100 to 150": 5, "150 to 200": 2, "200 to 250": 2, "250 to 300": 1, "over 300": 5}, "percent_of_heat_by_branch": {"1": 24, "2": 36, "3": 17, "4": 3, "5": 2, "6": 1, "7 to 45": 17}, "modes_that_carry_the_most_heat": [{"branch": 2, "at": "q = (0, 1/9, −1/9)", "equivalent_wavevectors": 2, "frequency_cm-1": 15, "speed_km_per_s": 2.2, "lifetime_ps": 66, "percent_of_heat": 3.1}, {"branch": 2, "at": "q = (0, 0, 1/7)", "equivalent_wavevectors": 2, "frequency_cm-1": 12, "speed_km_per_s": 2.1, "lifetime_ps": 84, "percent_of_heat": 2.9}, {"branch": 2, "at": "q = (1/9, 0, 0)", "equivalent_wavevectors": 2, "frequency_cm-1": 12, "speed_km_per_s": 2.0, "lifetime_ps": 63, "percent_of_heat": 2.7}, {"branch": 3, "at": "q = (0, 0, 1/7)", "equivalent_wavevectors": 2, "frequency_cm-1": 22, "speed_km_per_s": 3.8, "lifetime_ps": 20, "percent_of_heat": 2.4}, {"branch": 2, "at": "q = (1/9, 0, −1/7)", "equivalent_wavevectors": 2, "frequency_cm-1": 17, "speed_km_per_s": 2.2, "lifetime_ps": 53, "percent_of_heat": 2.2}, {"branch": 2, "at": "q = (0, 1/9, 2/63)", "equivalent_wavevectors": 2, "frequency_cm-1": 16, "speed_km_per_s": 2.1, "lifetime_ps": 44, "percent_of_heat": 2.0}, {"branch": 3, "at": "q = (1/9, 0, 0)", "equivalent_wavevectors": 2, "frequency_cm-1": 25, "speed_km_per_s": 3.5, "lifetime_ps": 15, "percent_of_heat": 1.9}, {"branch": 2, "at": "q = (1/9, 1/9, −1/9)", "equivalent_wavevectors": 2, "frequency_cm-1": 22, "speed_km_per_s": 2.2, "lifetime_ps": 38, "percent_of_heat": 1.6}], "heat_capacity_weighted_anharmonic_linewidth_percent_of_frequency": 5.5, "cubic_forces_at_classical_thermal_displacements_percent_of_harmonic": 17, "four_phonon_percent_of_heat_carrying_phonons_scattering": 15, "tunnelling_percent_of_conductivity": 29}, "ground_state": {"method": "r²SCAN", "program": "dft", "energy_above_hull_meV_per_atom": 96, "magnetic_order": "none"}, "notes_on_the_results": {"notes": ["The direction of the lowest principal value lies 30° from the normal to a and b.", "The conductivity would be 13% higher without four-phonon scattering, and unchanged in the relaxation-time approximation.", "Our own correction for the longest sound waves, which phono3py's mesh samples poorly, gives 12% of the conductivity.", "The grains' walls are taken to scatter every phonon. The conductivity in grains includes 0.39 W/(m K) of tunnelling, which was calculated again with the walls' scattering added to the modes' widths. The values by axis within one grain include tunnelling.", "Tunnelling isn't calculated again for the mean values without four-phonon scattering and with one isotope of each element, but is held at 0.39 W/(m K).", "By the fitted force constants, the lowest optical mode at Γ is 50 cm⁻¹, with 49% of its kinetic energy on Bi (38% on Bi2 and 11% on Bi1), 36% on La (17% on La3) and 15% on O; and the lowest mode of the waves that double the cell, at q = (0, 0, 1/2), is 22 cm⁻¹, moving the atoms mostly along a, with 53% of its kinetic energy on La (18% on La4 and 15% on La1), 33% on Bi (19% on Bi1 and 14% on Bi2) and 14% on O. Under 40 cm⁻¹ the fit can be off by tens of cm⁻¹, and can hide a weak instability. A mode can be low because its atoms are heavy, so these shares needn't show which atom is held most loosely.", "At 300 K its phonons are strongly damped. Heat then also shifts their frequencies, which is left out, and can change the value by a third or more.", "A separate calculation of its harmonic spectrum, by frozen waves, found no imaginary mode at its own wavevectors.", "The remaining notes are on the crystal's structure and ground state.", "The crystal's relaxation moved far from the starting structure.", "Without spin–orbit coupling, a wide gap in r²SCAN of an oxide of Bi is typically within about 10% of the measured edge of absorption."]}, "run_times": {"this_property": ["Drawing of randomly displaced supercells: 4 s on 4 vCPUs (AMD EPYC).", "r²SCAN single point, 110 runs: from 16 s (45 atoms, 3 k-points) to 42 s (60 atoms, 3 k-points) on 4 vCPUs (AMD EPYC), summing to 48 min.", "r²SCAN single point, 190 runs: from 9 s (60 atoms, 4 k-points) to 27 s (60 atoms, 9 k-points) on 16 vCPUs, summing to 47 min.", "r²SCAN DFPT permittivity and Born charges with their ground state (15 atoms, 36 k-points, further k-points of its own for the field's response): 22 s on 16 vCPUs (AMD EPYC).", "phono3py and FourPhonon, phonon Boltzmann transport with three-phonon scattering and randomly sampled four-phonon processes, after a fit of force constants to given forces (15 atoms, 567 three-phonon q-points): 35 min on 32 vCPUs (AMD EPYC).", "Together these used 34 vCPU-hours."]}}